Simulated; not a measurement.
{"formula": "K3NaMg2Cl8", "space_group": "P-3m1", "property": "Bader charges", "method": {"name": "r²SCAN+rVV10, with Bader's analysis of the density", "program": "our DFT code", "known_error": "In our tests on over 100 crystals, our DFT code's and VASP's mean charges of an element differed by 0.01 e in the median, and by about 0.3 e at most, in perchlorates, where our DFT code's match a calculation with all the electrons."}, "notes": ["A Bader charge is not an oxidation state: in a salt it's usually smaller, and in an alloy it also counts how the atoms share the space.", "Our own script averages the atoms' charges, and gives any maximum of the density on a bond between two like atoms of a non-metal or metalloid to those atoms.", "The remaining notes are on the crystal's structure and ground state.", "The gap of a halide in r²SCAN+rVV10 is typically 25 to 35% too narrow, by our tests."], "values": {"mean_charges_e": {"K": 0.89, "Na": 0.88, "Mg": 1.72, "Cl": -0.87}, "mean_basin_volumes_Å3": {"K": 23.7, "Na": 8.3, "Mg": 5.8, "Cl": 37.9}}, "structure": {"cell": {"a": 7.165, "c": 8.874}, "sites": [["K", "1a", 0, 0, 0], ["K", "2d", "1/3", "2/3", 0.3965], ["Na", "1b", 0, 0, 0.5], ["Mg", "2d", "1/3", "2/3", 0.8094], ["Cl", "2d", "1/3", "2/3", 0.065], ["Cl", "6i", 0.1659, 0.8341, 0.6917]], "relaxed_in": "r²SCAN+rVV10", "starting_structure": "a calculated one from the Alexandria database"}, "ground_state": {"method": "r²SCAN+rVV10", "program": "our DFT code", "energy_above_hull_meV_per_atom": 86, "magnetic_order": "none"}, "run_times": {"this_property": ["Our DFT code, r²SCAN+rVV10 single point with Bader charges (14 atoms, 135 k-points): 35 s on 4 vCPUs (Intel Xeon)."]}}